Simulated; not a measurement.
{"formula": "SrCoRuO5", "space_group": "C2/c", "property": "relaxed structure and formation energy", "method": {"name": "r²SCAN+U (U = 2.3 eV on Co)", "program": "dft", "known_error": "On oxides and halides with a U in our tests, it missed measured formation enthalpies by 0.03 eV per atom and volumes by 1% on average. Its competing phases and elements may have used any of our builds. Put on one zero, their energies agreed within 0.13 meV per atom in nine of ten, but about one magnetic run in fifty ended in another state."}, "notes": ["A learned potential took the relaxation's first steps, and DFT finished it. No distortion of lower symmetry was looked for, except any that an order of spins or orbitals brings, so the crystal may be unstable against one.", "The hull is built from a list of measured and predicted phases of these elements, in the same method. Most of those were relaxed by a learned potential and then loosely by DFT, which in a few left the potential's cell as it was.", "The energies of the metals with a U, and of O₂, F₂ and Cl₂, each have a shift that is fitted to measured formation enthalpies.", "A label such as O1 counts that element's sites, in the structure's order.", "The formation energy is relative to fcc Sr (ferromagnetic in r²SCAN, unlike the real metal; the moments lower that metal by about 8 meV per Sr atom), Co's fitted energy, hcp Ru and O₂'s fitted energy.", "Our list of phases has no other structure of this formula, so none was compared.", "The calculation leaves out spin–orbit coupling, which is strong on Ru, and can change or remove the moments, and with them the order and any gap.", "r²SCAN+U can choose the wrong magnetic order, or give one to a crystal that really has none."], "caution": "Some of these results are doubtful; see the notes after them.", "structure": {"cell": {"a": 6.588, "b": 9.244, "c": 7.278, "beta": 111.84}, "sites": [["Sr", "4e", 0, 0.3326, 0.25], ["Co", "4e", 0, 0.6835, 0.25], ["Ru", "4a", 0, 0, 0], ["O", "4e", 0, 0.0677, 0.25], ["O", "8f", 0.094, 0.1935, 0.598], ["O", "8f", 0.1954, 0.4408, 0.9267]], "relaxed_in": "r²SCAN+U (U = 2.3 eV on Co)", "before_relaxation": {"source": "a calculated one from the Alexandria database", "space_group": "C2/c", "cell": {"a": 6.703, "b": 9.315, "c": 7.351, "beta": 112.35}, "sites": [["Sr", "4e", 0, 0.3328, 0.25], ["Co", "4e", 0, 0.684, 0.25], ["Ru", "4a", 0, 0, 0], ["O", "4e", 0, 0.0659, 0.25], ["O", "8f", 0.0951, 0.1947, 0.5997], ["O", "8f", 0.195, 0.4403, 0.9238]]}}, "values": {"formation_energy_eV_per_atom": -1.77, "energy_above_hull_meV_per_atom": 37, "band_gap_eV": 0.35, "gap_is_direct": false, "least_direct_gap_eV": 0.81, "density_g_per_cm3": 5.29, "volume_Å3_per_atom": 12.86, "magnetic_order": "ferrimagnetic", "kind_of_order_is_decided_in_this_method": true, "net_moment_μB_per_formula_unit": 1.0, "dimensions_of_bonding": 3, "is_polar": false, "nearest_neighbours_Å": {"Co–O": 1.84, "Ru–O": 1.92, "Sr–O": 2.45}, "neighbours": {"Sr": "9 O (7 at 2.45 to 2.70 and 2 at 3.23 Å) and 1 Co at 3.24 Å [2 more O at 3.74 Å]", "Co": "4 O (2 at 1.84 and 2 at 1.85 Å) [CoO₄ tetrahedron, angles 103 to 120°]", "Ru": "6 O (2 at 1.92, 2 at 1.94 and 2 at 1.95 Å) [RuO₆ octahedron, angles 86 to 94°]", "O1": "2 Ru at 1.92 Å (142° apart) and 1 Sr at 2.45 Å", "O2": "1 Co at 1.85 Å, 1 Ru at 1.94 Å (Co–O–Ru 131°) and 2 Sr at 2.50 and 2.70 Å", "O3": "1 Co at 1.84 Å, 1 Ru at 1.95 Å (Co–O–Ru 138°) and 2 Sr at 2.54 and 3.23 Å"}, "shortest_distances_of_other_pairs_Å": {"Co–Ru": 3.45, "Sr–Ru": 3.48, "Ru–Ru": 3.64}, "lowest_mixture_of_other_formulas": [{"formula": "SrRu2O6", "space_group": "P-31m", "share_of_atoms": 0.402, "formation_energy_eV_per_atom": -1.764, "structure_is_from": "the Materials Project"}, {"formula": "SrCo3O6", "space_group": "C2", "share_of_atoms": 0.268, "formation_energy_eV_per_atom": -1.619, "structure_is_by_analogy": true}, {"formula": "Sr3CoRu2O9", "space_group": "P-3m1", "share_of_atoms": 0.268, "formation_energy_eV_per_atom": -2.175, "structure_is_from": "Alexandria"}, {"formula": "Co3O4", "space_group": "Fd-3m", "share_of_atoms": 0.062, "formation_energy_eV_per_atom": -1.309, "structure_is_from": "the Materials Project"}], "energy_above_that_mixture_meV_per_atom": 37}, "notes_on_the_results": {"notes": ["In a separate calculation of its elastic constants at 0 K, a strain lowered the structure's energy, so it came out mechanically unstable. These values are for it undistorted.", "Through its 9 O, Sr shares edges with 4 Sr, 3 Co and 4 Ru, and corners with 2 Co and 2 Ru. Through its 4 O, Co shares edges with 3 Sr, and corners with 2 Sr and 4 Ru. Through its 6 O, Ru shares edges with 4 Sr, and corners with 2 Sr, 4 Co and 2 Ru (Ru–O–Ru 142°).", "The relaxed crystal is itself among the listed phases, one from Alexandria.", "Occupations of the d shells' natural orbitals, out of 1 for each spin, with U = 2.3 eV on Co: Co, majority 0.99 × 3, 0.98 × 2 and minority 0.98, 0.33, 0.31, 0.24, 0.21.", "The electrons with a U may settle in several states, and this is the lowest that a search found in this cell.", "The band gap runs from the top of the valence bands at the zone-boundary point k = (0, 1, 0) in the minority spin to the bottom of the conduction bands at Γ in the other. The least direct gap within one spin lies at Γ. Here k is in the reciprocal axes of the conventional cell.", "The crystal has moments on Ru, which has no U, and in our tests on such compounds the gap in r²SCAN+U was typically a third of HSE06's."]}, "run_times": {"relaxation_and_ground_state": ["The learned potential PET-OMat, first guess at the structure, which DFT may not use (16 atoms): 12 s on 4 vCPUs (Intel Xeon).", "r²SCAN+U single point, 5 runs (16 atoms): from 11 s (24 k-points, spin-polarised, light settings) to 25 s (48 k-points, spin-polarised) on 4 vCPUs (AMD EPYC), summing to 88 s.", "r²SCAN+U single point, 16 runs (spin-polarised): from 16 s (16 atoms, 180 k-points, light settings) to 53 s (32 atoms, 90 k-points, light settings) on 16 vCPUs, summing to 7.3 min.", "r²SCAN+U search for the lowest filling of the orbitals, 2 runs (16 atoms, 18 k-points, spin-polarised, light settings): 18 s to 2.1 min each on 4 vCPUs (AMD EPYC).", "r²SCAN+U relaxation, 3 runs (spin-polarised): from 24 s (16 atoms, 100 k-points, 6 steps) to 1.9 min (32 atoms, 48 k-points, 7 steps) on 16 vCPUs (AMD EPYC), summing to 3.0 min.", "r²SCAN+U single point (16 atoms, 48 k-points, spin-polarised): 40 s on 4 vCPUs (AMD EPYC).", "r²SCAN+U single point with band energies, 2 runs (16 atoms, 192 k-points, spin-polarised): 21 s (bands at 21 k-points) and 32 s (bands at 174 k-points) on 16 vCPUs (AMD EPYC).", "Together these used 3.3 vCPU-hours."]}}